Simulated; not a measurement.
{"material": "amorphous Ta₅₁La₃₄Nb₁₅ oxide", "family": "optical oxide films and glasses", "design": {"base": "Ta", "second": "La", "second_percent": 34, "third": "Nb", "third_percent": 15, "fourth": null, "fourth_percent": 0}, "nominal_atomic_percent": {"La": 10.76, "Nb": 4.75, "O": 68.35, "Ta": 16.14}, "method": "One cell of this glass, which learned potentials quenched from the melt and DFT then relaxed. One cell's values scatter about the glass's. Springs kept the hot anions from pairing. So fast a quench leaves more disorder than a real glass has, and the composition may really crystallise or unmix. VASP then calculated the cells in r²SCAN+rVV10 at one k-point, without spin. A cell counts as relaxed if no force is over 0.15 eV/Å. A learned potential proposes how the ions follow a strain or a field, and directions in which it slides are pinned. That can leave one cell's modulus a fifth too high. The moduli are Voigt's averages, an upper bound. Neighbours are counted within 1.32 times the cation's usual distance to its three nearest anions, and their means are over the cations. The mean bond length averages each kind of bond's median. The formation energy is from the elements' crystals and molecules, whose runs had their own cutoff and k-meshes, with no correction. The electrons' responses are plain r²SCAN's. The spectrum is of independent electrons on a finer mesh, with the empty bands raised by HSE06's shift. Tauc's line is fitted where α is 30,000 to 200,000 per cm, and no gap is given where it ends well below the cells' lowest transitions. The index is at 633 nm, from ε∞ in a finite field, with that spectrum's dispersion.", "check_against_measurements": {"summary": "Against measurements on dense films and bulk glasses of oxides and oxynitrides, this method's mean error, and its root-mean-square error in a change, were: density 1% low and 5% (45 cases); Young's modulus 18% low and 21% (29 cases); index 1% high and 3% (34 cases); dielectric constant κ 3% low and 37% (76 cases); Tauc gap 13% low and 23% (31 cases, and 1 with no value). Over amorphous materials of all sorts, they were 1% high and 2% for 50 bond lengths, and 1% high and 13% for 53 coordination numbers. No formation energy or thermal conductivity was compared.", "properties": {"density": {"bar": "met", "least_change_taken_as_resolved": "12%"}, "Young's modulus": {"bar": "missed, with an error in a change of 21% (23% among films), against a bar of 11% and 64% for predicting no change", "least_change_taken_as_resolved": "26%"}, "refractive index": {"bar": "missed, with an error in a change of 4.1% among films, against a bar of 3.5% and 19% for predicting no change", "least_change_taken_as_resolved": "7%"}, "dielectric constant κ": {"bar": "missed, with an error in a change of 37% (45% among films), against a bar of 15% and 90% for predicting no change", "least_change_taken_as_resolved": "57%"}, "Tauc gap": {"bar": "missed, with an error in a change of 23%, against a bar of 9% and 39% for predicting no change", "least_change_taken_as_resolved": "26%"}, "mean bond length": {"bar": "missed, with an error in a change of 2.7% among films, against a bar of 2% and 22% for predicting no change", "least_change_taken_as_resolved": "4%"}, "mean coordination number": {"bar": "missed, with an error in a change of 13% (15% among films), against a bar of 10% and 69% for predicting no change", "least_change_taken_as_resolved": "17%"}}}, "known_limit": "In the comparison with measurements, five of nine films with much La or Zr had a calculated κ of 1.6 to 1.8 times the measured one, though two of LaLuO₃ had a third too little. So a rise in κ that comes from adding either may not be real.", "atoms_in_the_cell": {"La": 11, "Nb": 5, "O": 69, "Ta": 16}, "density_g_per_cm3": 7.002, "mean_coordination": 6.344, "mean_bond_length_angstrom": 2.192, "formation_energy_ev_per_atom": -3.305, "static_dielectric_constant": 21.037, "refractive_index": 2.1, "tauc_gap_ev": 4.553, "electronic_dielectric_constant": 4.245, "hse06_gap_between_levels_at_gamma_ev": 4.461, "failures": ["It gave no elastic constants. They came out unstable, which this method's noise can cause."], "structure_from_the_learned_potential": {"cubic_cell_side_angstrom": 11.317, "positions_angstrom": {"La": [[10.098, 5.683, 8.946], [7.249, 2.389, 4.748], [5.832, 5.356, 7.104], [7.478, 8.65, 7.107], [0.482, 11.283, 1.257], [5.378, 9.418, 3.801], [3.703, 8.434, 7.305], [7.443, 1.135, 1.267], [3.79, 6.321, 0.837], [1.591, 0.937, 8.121], [3.469, 3.245, 4.665]], "Nb": [[3.992, 1.287, 1.809], [11.044, 9.006, 7.374], [1.609, 3.734, 0.017], [9.418, 10.55, 9.842], [10.262, 7.767, 0.896]], "O": [[11.134, 9.617, 9.266], [3.165, 8.877, 4.877], [0.092, 10.955, 6.777], [9.569, 1.811, 5.212], [5.762, 4.342, 4.897], [2.695, 2.045, 2.872], [3.352, 2.858, 0.135], [2.401, 10.127, 9.68], [9.447, 2.302, 0.539], [7.245, 0.031, 3.627], [1.313, 8.144, 8.097], [9.884, 1.595, 8.075], [2.332, 3.017, 6.907], [10.976, 3.798, 2.752], [9.384, 10.322, 5.174], [4.324, 3.831, 8.552], [7.505, 5.763, 8.997], [0.348, 8.475, 5.586], [0.557, 5.227, 7.656], [1.077, 10.269, 3.296], [0.71, 2.159, 0.47], [6.755, 3.196, 10.005], [8.568, 7.538, 0.267], [3.562, 1.279, 9.378], [8.343, 0.825, 10.014], [11.123, 7.192, 10.463], [5.892, 1.573, 8.493], [5.116, 9.494, 11.297], [4.955, 10.361, 8.727], [1.709, 4.969, 1.449], [3.305, 11.255, 6.858], [4.342, 11.062, 2.718], [10.384, 6.037, 1.634], [5.712, 10.063, 6.181], [8.168, 4.921, 0.533], [7.629, 9.412, 9.895], [7.544, 5.898, 3.223], [2.247, 4.893, 9.942], [9.625, 0.056, 2.361], [9.785, 7.684, 7.57], [7.326, 9.663, 1.664], [8.091, 6.503, 5.893], [1.694, 4.78, 4.487], [7.657, 8.583, 4.365], [9.742, 9.814, 0.18], [5.065, 4.587, 11.025], [0.772, 8.904, 0.646], [5.294, 1.005, 11.247], [0.825, 2.878, 9.313], [5.222, 7.001, 5.149], [2.897, 0.094, 0.552], [10.954, 0.518, 10.216], [5.67, 7.554, 7.832], [5.253, 7.414, 2.432], [4.148, 5.046, 2.914], [9.232, 10.151, 7.874], [10.451, 6.134, 4.256], [10.841, 4.229, 11.06], [7.699, 0.79, 6.908], [5.587, 2.154, 2.383], [9.112, 3.496, 9.303], [9.677, 8.417, 2.785], [2.886, 7.555, 10.375], [7.482, 3.461, 7.084], [8.275, 3.13, 2.609], [5.164, 1.625, 5.699], [1.438, 7.241, 2.956], [3.341, 5.883, 7.172], [6.087, 6.915, 11.179]], "Ta": [[8.715, 10.166, 3.404], [4.786, 2.743, 9.969], [4.095, 10.894, 10.384], [9.628, 0.503, 6.451], [1.339, 8.503, 10.153], [5.578, 5.943, 3.691], [7.797, 2.216, 8.402], [8.711, 6.928, 4.227], [6.858, 8.694, 0.112], [6.847, 5.191, 10.618], [9.551, 3.943, 1.521], [0.615, 5.417, 3.211], [2.254, 4.595, 7.966], [5.093, 0.316, 7.068], [10.477, 2.393, 10.129], [1.484, 8.73, 4.137]]}}, "structure_relaxed_by_dft": {"cubic_cell_side_angstrom": 11.243, "positions_angstrom": {"La": [[10.012, 5.649, 8.856], [7.21, 2.396, 4.732], [5.768, 5.319, 7.064], [7.381, 8.594, 7.115], [0.472, 0.017, 1.296], [5.326, 9.384, 3.782], [3.632, 8.363, 7.227], [7.395, 1.159, 1.289], [3.768, 6.305, 0.837], [1.564, 0.913, 8.052], [3.459, 3.21, 4.611]], "Nb": [[3.94, 1.308, 1.761], [10.952, 8.924, 7.302], [1.59, 3.748, 0.001], [9.365, 10.464, 9.786], [10.229, 7.722, 0.931]], "O": [[11.057, 9.526, 9.21], [3.125, 8.829, 4.82], [0.101, 10.85, 6.72], [9.544, 1.797, 5.139], [5.721, 4.335, 4.867], [2.613, 2.019, 2.816], [3.318, 2.823, 0.11], [2.414, 10.029, 9.536], [9.389, 2.288, 0.534], [7.183, 0.065, 3.643], [1.264, 8.024, 8.044], [9.859, 1.602, 8.007], [2.304, 2.949, 6.814], [10.941, 3.732, 2.776], [9.329, 10.207, 5.168], [4.264, 3.794, 8.474], [7.477, 5.749, 8.92], [0.329, 8.381, 5.534], [0.515, 5.151, 7.547], [1.053, 10.27, 3.315], [0.692, 2.155, 0.427], [6.735, 3.19, 9.914], [8.511, 7.492, 0.337], [3.555, 1.246, 9.272], [8.313, 0.841, 9.938], [11.06, 7.122, 10.437], [5.863, 1.573, 8.434], [5.073, 9.439, 0.018], [4.993, 10.278, 8.664], [1.711, 4.949, 1.454], [3.263, 11.099, 6.809], [4.313, 10.99, 2.637], [10.306, 5.973, 1.677], [5.691, 10.004, 6.118], [8.128, 4.896, 0.54], [7.581, 9.337, 9.864], [7.527, 5.834, 3.205], [2.224, 4.899, 9.86], [9.542, 0.086, 2.35], [9.67, 7.623, 7.497], [7.299, 9.609, 1.715], [7.963, 6.415, 5.884], [1.744, 4.795, 4.489], [7.606, 8.511, 4.333], [9.698, 9.73, 0.205], [5.039, 4.53, 10.968], [0.803, 8.871, 0.655], [5.275, 1.013, 11.16], [0.85, 2.88, 9.235], [5.153, 7.003, 5.126], [2.85, 0.086, 0.507], [10.906, 0.49, 10.127], [5.582, 7.496, 7.821], [5.297, 7.397, 2.386], [4.133, 5.05, 2.887], [9.166, 10.087, 7.835], [10.407, 6.071, 4.305], [10.772, 4.225, 10.995], [7.651, 0.781, 6.85], [5.499, 2.189, 2.403], [9.063, 3.485, 9.235], [9.689, 8.381, 2.805], [2.898, 7.501, 10.29], [7.453, 3.456, 7.017], [8.228, 3.095, 2.609], [5.097, 1.64, 5.681], [1.411, 7.209, 2.878], [3.28, 5.825, 7.079], [6.028, 6.871, 11.085]], "Ta": [[8.643, 10.099, 3.389], [4.763, 2.721, 9.899], [4.071, 10.804, 10.297], [9.572, 0.499, 6.389], [1.337, 8.436, 10.086], [5.562, 5.938, 3.678], [7.758, 2.206, 8.339], [8.664, 6.864, 4.248], [6.811, 8.62, 0.169], [6.814, 5.163, 10.546], [9.52, 3.931, 1.533], [0.62, 5.377, 3.217], [2.209, 4.528, 7.885], [5.047, 0.302, 7.033], [10.418, 2.364, 10.058], [1.448, 8.685, 4.08]]}}, "run_times": ["melt and quench on the learned potential PET-MAD-S 1.6 (with VASP's single points, to correct its pressure), 6 runs (101 to 102 atoms): 9,608 to 10,499 s each on 4 vCPUs (AMD EPYC).", "r²SCAN+rVV10 relaxation in VASP, 6 runs (101 to 102 atoms): 846 to 4,076 s each on 16 vCPUs (AMD EPYC, Intel Xeon).", "r²SCAN response to a field in VASP, 4 runs (101 atoms): 2,169 to 4,315 s each on 16 vCPUs (AMD EPYC, Intel Xeon).", "r²SCAN+rVV10 force constants in VASP, 4 runs (101 atoms): 965 to 2,422 s each on 16 vCPUs (AMD EPYC, Intel Xeon).", "r²SCAN+rVV10 elastic constants in VASP, 4 runs (101 to 102 atoms): 1,321 to 1,976 s each on 16 vCPUs (AMD EPYC, Intel Xeon).", "HSE06 levels in VASP, 4 runs (101 atoms): 409 to 633 s each on 16 vCPUs (AMD EPYC, Intel Xeon).", "r²SCAN optical spectrum in VASP, 4 runs (101 atoms): 718 to 1,069 s each on 16 vCPUs (AMD EPYC, Intel Xeon).", "r²SCAN response to a field in VASP (again, by damped steps, as the Born charges had missed their sum rule) (101 atoms): 3,969 s on 16 vCPUs (Intel Xeon).", "r²SCAN+rVV10 elastic constants in VASP, with no result, 2 runs: 2,164 to 3,605 s each on 16 vCPUs (AMD EPYC, Intel Xeon)."]}